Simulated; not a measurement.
{"formula": "K4U3NpO12", "space_group": "Im-3m", "property": "altermagnetism and spin splitting", "method": {"name": "r²SCAN+U (U = 1 eV on uranium and 1 eV on Np)", "program": "dft", "known_error": "Its classing of a given order agreed with a second analysis for all 137 antiferromagnets in our tests, so it is as sure as the calculated order and structure."}, "notes": ["In the calculated order, spins are opposed in all of the Np–U pairs at 4.30 Å and in all of the U–U pairs at 4.30 Å. The real crystal's pattern can be another.", "The values leave out spin–orbit coupling.", "The remaining notes are on the crystal's structure and ground state.", "The moments on uranium and neptunium are the spins alone, without the orbital moment, which opposes the spin and is usually as large or larger. The real moments on uranium and neptunium, and their order, may be quite different, or they may vanish.", "In our tests on UO₂, CeO₂ and CeF₃, the gap in r²SCAN+U was about 1 to 3 eV too narrow (against the measured gaps in Chen and Kaltsoyannis, J. Phys. Chem. C 126, 11426, 2022; Lukens et al., Chemical Science, 2023; and Itoh et al., Journal of Luminescence, 2009).", "With spin–orbit coupling a gap in r²SCAN+U is usually too narrow, so it needn't be nearer the real one than the gap without.", "r²SCAN+U can choose the wrong magnetic order, or give one to a crystal that really has none."], "caution": "The crystal's structure or ground state is in some doubt; see the notes after the results.", "structure": {"cell": {"a": 8.603}, "sites": [["K", "8c", 0.25, 0.25, 0.25], ["U", "6b", 0, 0.5, 0.5], ["Np", "2a", 0, 0, 0], ["O", "12d", 0.25, 0, 0.5], ["O", "12e", 0.2495, 0, 0]], "relaxed_in": "r²SCAN+U (U = 1 eV on uranium and 1 eV on Np)", "starting_structure": "a calculated one from the Alexandria database"}, "values": {"is_altermagnet": false, "largest_spin_moment_within_a_sphere_μB": 1.88}, "ground_state": {"method": "r²SCAN+U", "program": "dft", "energy_above_hull_meV_per_atom": 11, "magnetic_order": "antiferromagnetic"}, "notes_on_the_results": {"notes": ["It isn't an altermagnet, since a translation takes one spin's atoms to the other's, which makes the two spins' bands the same at every k-point. None of the orders that were searched is one.", "The remaining notes are on the crystal's structure and ground state.", "An order of the f orbitals strains the crystal by up to 0.2% and shifts atoms by up to 0.02 Å, which is averaged out in the structure that is given.", "The ground state's band edges weren't searched for again with spin–orbit coupling, so its gap with that may be too wide."]}}